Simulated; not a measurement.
{"series": "Ions by the loss of X from CCl2X, in the gas", "what_changes": "the ligand X", "about": "These values are gathered from the members' own records, and the series may have further members that aren't given here. A pair of members is compared in the methods that have both. The methods disagree on it if two put it in opposite orders, each by more than any stated margin, and it's otherwise too close to tell if one is within that margin. Signs are counted likewise. A percentage is null where the mean size is within the margin. Agreement between methods doesn't show that they're right.", "quantities": [{"quantity": "the threshold at 0 K of dissociative attachment, with the electron on what is lost, in eV", "methods_and_checks": ["A threshold is the least energy that an electron has to bring for the parts at rest, with no barrier or resonance calculated, and a negative one means that the step gives out energy. Single points in PySCF, in a triple-zeta basis with diffuse functions (quadruple zeta for CCSD(T)), on ωB97X-D3(BJ) structures, with a shared spin–orbit shift and, unless the value is vertical, zero-point energy. A member may never have been made. Each ion has the lowest form that any start reached. Other isomers weren't searched for, and may lie lower. Thresholds of attachment aren't checked against measurements."], "members": [{"member": "e⁻ + CFCl2 → CCl2 + F⁻ (X = F)", "ωB97M-V": 0.81, "PBE0-D3(BJ)": 1.12, "r²SCAN-D4": 1.11, "B2GP-PLYP-D3(BJ)": 0.83, "CCSD(T)": 0.73}, {"member": "e⁻ + CCl2Br → CCl2 + Br⁻ (X = Br)", "ωB97M-V": -1.12, "PBE0-D3(BJ)": -0.8, "r²SCAN-D4": -0.88, "B2GP-PLYP-D3(BJ)": -0.97, "CCSD(T)": -1.14}, {"member": "e⁻ + CCl2I → CCl2 + I⁻ (X = I)", "ωB97M-V": -1.42, "PBE0-D3(BJ)": -1.09, "r²SCAN-D4": -1.18, "B2GP-PLYP-D3(BJ)": -1.21, "CCSD(T)": -1.41}], "agreement": {"margin": 0.05, "all methods": {"on_each_member's_sign": {"agree": 3, "disagree": 0}, "on_each_pair's_order": {"agree": 3, "disagree": 0}}, "PBE0-D3(BJ) against ωB97M-V": {"on_each_member's_sign": {"agree": 3, "disagree": 0}, "on_each_pair's_order": {"agree": 3, "disagree": 0}, "mean_difference": 0.32, "mean_absolute_difference_as_percent_of_the_mean_size": 28.7, "mean_absolute_difference_in_changes_between_members_as_percent_of_their_mean_size": 0.9}, "r²SCAN-D4 against ωB97M-V": {"on_each_member's_sign": {"agree": 3, "disagree": 0}, "on_each_pair's_order": {"agree": 3, "disagree": 0}, "mean_difference": 0.26, "mean_absolute_difference_as_percent_of_the_mean_size": 23.3, "mean_absolute_difference_in_changes_between_members_as_percent_of_their_mean_size": 2.7}, "B2GP-PLYP-D3(BJ) against ωB97M-V": {"on_each_member's_sign": {"agree": 3, "disagree": 0}, "on_each_pair's_order": {"agree": 3, "disagree": 0}, "mean_difference": 0.127, "mean_absolute_difference_as_percent_of_the_mean_size": 11.3, "mean_absolute_difference_in_changes_between_members_as_percent_of_their_mean_size": 8.5}, "CCSD(T) against ωB97M-V": {"on_each_member's_sign": {"agree": 3, "disagree": 0}, "on_each_pair's_order": {"agree": 3, "disagree": 0}, "mean_difference": -0.03, "mean_absolute_difference_as_percent_of_the_mean_size": 3.3, "mean_absolute_difference_in_changes_between_members_as_percent_of_their_mean_size": 4.0}}}, {"quantity": "the threshold at 0 K of dissociative ionisation, in eV", "methods_and_checks": ["A threshold is the least energy that an electron has to bring for the parts at rest, with no barrier or resonance calculated, and a negative one means that the step gives out energy. Single points in PySCF, in a triple-zeta basis with diffuse functions (quadruple zeta for CCSD(T)), on ωB97X-D3(BJ) structures, with a shared spin–orbit shift and, unless the value is vertical, zero-point energy. A member may never have been made. Each ion has the lowest form that any start reached. Other isomers weren't searched for, and may lie lower. The check that follows covers only the members that are marked as within it. On 16 measured thresholds of dissociative ionisation (of halomethanes, three hydrides and three carbonyls), ωB97M-V is off by a mean of 0.25 eV (2.1%), which passes the limit of 3% that was set beforehand, as do its trends."], "members": [{"member": "e⁻ + CFCl2 → CCl2⁺ + F + 2 e⁻ (X = F)", "ωB97M-V": 13.31, "PBE0-D3(BJ)": 13.31, "r²SCAN-D4": 13.3, "B2GP-PLYP-D3(BJ)": 13.21, "CCSD(T)": 13.31}, {"member": "e⁻ + CCl2Br → CCl2⁺ + Br + 2 e⁻ (X = Br)", "ωB97M-V": 11.28, "PBE0-D3(BJ)": 11.43, "r²SCAN-D4": 11.35, "B2GP-PLYP-D3(BJ)": 11.29, "CCSD(T)": 11.36}, {"member": "e⁻ + CCl2I → CCl2⁺ + I + 2 e⁻ (X = I)", "ωB97M-V": 10.67, "PBE0-D3(BJ)": 10.84, "r²SCAN-D4": 10.72, "B2GP-PLYP-D3(BJ)": 10.73, "CCSD(T)": 10.77}], "agreement": {"margin": 0.05, "all methods": {"on_each_member's_sign": {"agree": 3, "disagree": 0}, "on_each_pair's_order": {"agree": 3, "disagree": 0}}, "PBE0-D3(BJ) against ωB97M-V": {"on_each_member's_sign": {"agree": 3, "disagree": 0}, "on_each_pair's_order": {"agree": 3, "disagree": 0}, "mean_difference": 0.107, "mean_absolute_difference_as_percent_of_the_mean_size": 0.9, "mean_absolute_difference_in_changes_between_members_as_percent_of_their_mean_size": 6.4}, "r²SCAN-D4 against ωB97M-V": {"on_each_member's_sign": {"agree": 3, "disagree": 0}, "on_each_pair's_order": {"agree": 3, "disagree": 0}, "mean_difference": 0.0367, "mean_absolute_difference_as_percent_of_the_mean_size": 0.4, "mean_absolute_difference_in_changes_between_members_as_percent_of_their_mean_size": 3.0}, "B2GP-PLYP-D3(BJ) against ωB97M-V": {"on_each_member's_sign": {"agree": 3, "disagree": 0}, "on_each_pair's_order": {"agree": 3, "disagree": 0}, "mean_difference": -0.01, "mean_absolute_difference_as_percent_of_the_mean_size": 0.5, "mean_absolute_difference_in_changes_between_members_as_percent_of_their_mean_size": 6.1}, "CCSD(T) against ωB97M-V": {"on_each_member's_sign": {"agree": 3, "disagree": 0}, "on_each_pair's_order": {"agree": 3, "disagree": 0}, "mean_difference": 0.06, "mean_absolute_difference_as_percent_of_the_mean_size": 0.5, "mean_absolute_difference_in_changes_between_members_as_percent_of_their_mean_size": 3.8}}}, {"quantity": "the threshold at 0 K of dissociative attachment, with the electron on what remains, in eV", "methods_and_checks": ["A threshold is the least energy that an electron has to bring for the parts at rest, with no barrier or resonance calculated, and a negative one means that the step gives out energy. Single points in PySCF, in a triple-zeta basis with diffuse functions (quadruple zeta for CCSD(T)), on ωB97X-D3(BJ) structures, with a shared spin–orbit shift and, unless the value is vertical, zero-point energy. A member may never have been made. Each ion has the lowest form that any start reached. Other isomers weren't searched for, and may lie lower. Thresholds of attachment aren't checked against measurements."], "members": [{"member": "e⁻ + CFCl2 → CCl2⁻ + F (X = F)", "ωB97M-V": 2.62, "PBE0-D3(BJ)": 2.66, "r²SCAN-D4": 2.62, "B2GP-PLYP-D3(BJ)": 2.57, "CCSD(T)": 2.51}, {"member": "e⁻ + CCl2Br → CCl2⁻ + Br (X = Br)", "ωB97M-V": 0.59, "PBE0-D3(BJ)": 0.78, "r²SCAN-D4": 0.67, "B2GP-PLYP-D3(BJ)": 0.64, "CCSD(T)": 0.55}, {"member": "e⁻ + CCl2I → CCl2⁻ + I (X = I)", "ωB97M-V": -0.02, "PBE0-D3(BJ)": 0.19, "r²SCAN-D4": 0.05, "B2GP-PLYP-D3(BJ)": 0.08, "CCSD(T)": -0.03}], "agreement": {"margin": 0.05, "all methods": {"on_each_member's_sign": {"agree": 2, "disagree": 0, "too_close_to_tell": 1}, "on_each_pair's_order": {"agree": 3, "disagree": 0}}, "PBE0-D3(BJ) against ωB97M-V": {"on_each_member's_sign": {"agree": 2, "disagree": 0, "too_close_to_tell": 1}, "on_each_pair's_order": {"agree": 3, "disagree": 0}, "mean_difference": 0.147, "mean_absolute_difference_as_percent_of_the_mean_size": 13.6, "mean_absolute_difference_in_changes_between_members_as_percent_of_their_mean_size": 6.4}, "r²SCAN-D4 against ωB97M-V": {"on_each_member's_sign": {"agree": 2, "disagree": 0, "too_close_to_tell": 1}, "on_each_pair's_order": {"agree": 3, "disagree": 0}, "mean_difference": 0.05, "mean_absolute_difference_as_percent_of_the_mean_size": 4.6, "mean_absolute_difference_in_changes_between_members_as_percent_of_their_mean_size": 3.0}, "B2GP-PLYP-D3(BJ) against ωB97M-V": {"on_each_member's_sign": {"agree": 2, "disagree": 0, "too_close_to_tell": 1}, "on_each_pair's_order": {"agree": 3, "disagree": 0}, "mean_difference": 0.0333, "mean_absolute_difference_as_percent_of_the_mean_size": 6.2, "mean_absolute_difference_in_changes_between_members_as_percent_of_their_mean_size": 5.7}, "CCSD(T) against ωB97M-V": {"on_each_member's_sign": {"agree": 2, "disagree": 0, "too_close_to_tell": 1}, "on_each_pair's_order": {"agree": 3, "disagree": 0}, "mean_difference": -0.0533, "mean_absolute_difference_as_percent_of_the_mean_size": 5.0, "mean_absolute_difference_in_changes_between_members_as_percent_of_their_mean_size": 3.8}}}]}